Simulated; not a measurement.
{"formula": "Ga2O3", "space_group": "Pbcn", "property": "quasiparticle band gap", "method": {"name": "G₀W₀ from r²SCAN, without phonons or spin–orbit coupling, but for the values that name the coupling", "program": "dft", "known_error": "In our tests on 25 oxides such as SnO₂, CaO and LaAlO₃, G₀W₀ from r²SCAN missed 12 measured band gaps by 0.4 eV on average, either way, and lay 0.3 above 13 edges of absorption."}, "notes": ["For the gap with spin–orbit coupling, each band edge is moved as the coupling moves it in r²SCAN.", "Excitons absorb light below this gap: by some tens of meV in a covalent semiconductor, by up to several tenths of an eV in an oxide, and by 1 to 4 eV where molecular ions or separate groups, such as NO₂⁻ or VO₄³⁻, hold them.", "The DFT code gives the quasiparticle levels, and our own scripts extrapolate them in plane waves and k-points and interpolate them onto a denser mesh of k-points.", "Coordinates of k are in the reciprocal axes of the conventional cell."], "caution": "The crystal's structure or ground state is in some doubt; see the notes after the results.", "structure": {"cell": {"a": 7.351, "b": 4.996, "c": 5.11}, "sites": [["Ga", "8d", 0.1138, 0.2473, 0.0286], ["O", "4c", 0, 0.9525, 0.25], ["O", "8d", 0.1538, 0.3925, 0.3971]], "relaxed_in": "r²SCAN", "starting_structure": "a calculated one from the Materials Cloud three-dimensional crystals database, as copied in the data set Massive Atomic Diversity"}, "values": {"band_gap_eV": 4.82, "gap_type": "indirect", "valence_top_at": "near k = (0.24, 0, 0.19)", "conduction_bottom_at": "Γ", "least_direct_gap_eV": 5.01, "least_direct_gap_at": "Γ", "numerical_error_eV": 0.07, "quasiparticle_weight_at_valence_top": 0.79, "quasiparticle_weight_at_conduction_bottom": 0.84, "gap_between_the_same_states_in_r²SCAN_eV": 3.25, "gap_between_the_same_states_with_bare_exchange_eV": 12.7, "band_gap_with_spin_orbit_eV": 4.82, "least_direct_gap_with_spin_orbit_eV": 5.01}, "measured": ["Measured on Ga2O3 (C2/m): band gap 4.9 eV (direct).", "Measured on Ga2O3 (C2/m): band gap 4.8 eV (approximate).", "Measured on Ga2O3 (β, C2/m): smallest direct gap 4.9 eV (ARPES)."], "ground_state": {"method": "r²SCAN", "program": "dft", "energy_above_hull_meV_per_atom": 77, "band_gap_eV": 3.25, "magnetic_order": "none"}, "notes_on_the_results": {"notes": ["On 32 k-points, with the screening and the empty bands cut off at 100 eV, G₀W₀'s gap is an unconverged 4.51 eV. Extrapolating the mesh, from 16 and 32 points, changes that by −0.01 eV. Extrapolating the basis, by runs with harder PAW files and cutoffs of up to 260 eV on a coarser mesh, and by a remainder that is fitted to higher cutoffs in small cells, changes it by +0.32 eV. An edge lies between the mesh's points, where the correction is interpolated. The numerical error is about ±0.07 eV, mostly from the basis.", "Spin–orbit coupling changes r²SCAN's gap by under 0.02 eV.", "The remaining notes are on the crystal's structure and ground state.", "The crystal lies 77 meV per atom above another structure of this formula, a measured one (COD 2004987) in space group C2/m."]}, "run_times": {"this_property": ["G₀W₀@r²SCAN quasiparticle energies with their ground state, 4 runs (20 atoms): from 13 s (4 k-points, 514 bands, 100 eV screening cutoff) to 56 s (4 k-points, 1,023 bands, 165 eV screening cutoff) on 4 vCPUs (AMD EPYC), summing to 2.0 min.", "G₀W₀@r²SCAN quasiparticle energies with their ground state, 2 runs (20 atoms): 19 s (32 k-points, 514 bands, 100 eV screening cutoff) and 46 s (4 k-points, 1,906 bands, 260 eV screening cutoff) on 16 vCPUs (AMD EPYC).", "r²SCAN single point with band energies, 2 runs (20 atoms, 75 k-points): 9 s (bands at 7 k-points) and 9 s (bands at 1 k-point) on 4 vCPUs (AMD EPYC).", "r²SCAN+SOC single point with band energies (20 atoms, 75 k-points, with a search for the band edges over many further k-points): 15 s on 16 vCPUs (AMD EPYC).", "Together these used 31 vCPU-minutes."]}}